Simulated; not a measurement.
{"formula": "Cs3U2NpSe6", "space_group": "C2/m", "property": "Mössbauer parameters", "of": {"nucleus": "237Np"}, "method": {"name": "r²SCAN+rVV10", "program": "dft", "known_error": "In our tests its isomer shifts missed 6 measured ones by 6 mm/s on average, of a range of 92."}, "notes": ["The parameters are for atoms at rest. They are calculated with harder PAW data than usual. Velocities are for the γ ray of 59.54 keV. The coupling is eQVzz, for the ground level's tabulated quadrupole moment Q of +3886 mb (Stone, IAEA, INDC(NDS)-0833, 2021).", "The isomer shift is against NpAl₂, from the density at the nucleus by a straight line that is fitted to the measured shifts of 6 sites. So few sites, of which only one is in a metal, make the known error itself unsure. The one of Np(VI) was missed by 16 mm/s when it was left out of the fit. We haven't compared this nucleus's calculated couplings with measured ones.", "Spin–orbit coupling is left out, which can move the gradients at and beside U and Np. In our tests it moved some heavy elements' by next to nothing, and Bi's in Bi₂Se₃ by over half.", "The gradients are those of the magnetic state, whose order, uneven filling of the orbitals or slight distortion can give a site a gradient or an asymmetry that the structure's symmetry forbids.", "The remaining notes are on the crystal's structure and ground state.", "A partly filled 5f shell has several states in r²SCAN, and a calculation can end in one that is up to 0.1 eV per atom above the lowest, with another gap and another ranking of the magnetic orders.", "The ground state's moments on uranium and neptunium are the spins alone, without the orbital moments that spin–orbit coupling brings. The real moments on uranium and neptunium, and their order, may be quite different, or they may vanish.", "r²SCAN puts the filled 5f levels of uranium and neptunium too high and the empty ones too low, which can close a gap, and then makes its magnetic order unreliable.", "r²SCAN+rVV10 can give a metal moments that are too large, or that the real one lacks, and can choose the wrong order."], "caution": "The crystal's structure or ground state is in some doubt; see the notes after the results.", "values": {"sites": {"Np": {"isomer_shift_mm_per_s": 25, "quadrupole_coupling_mm_per_s": null}}}, "structure": {"cell": {"a": 7.508, "b": 13.015, "c": 8.695, "beta": 106.7}, "sites": [["Cs", "2a", 0, 0, 0], ["Cs", "4g", 0, 0.3338, 0], ["U", "4h", 0, 0.1668, 0.5], ["Np", "2d", 0, 0.5, 0.5], ["Se", "4i", 0.2298, 0, 0.6907], ["Se", "8j", 0.2308, 0.3334, 0.6906]], "relaxed_in": "r²SCAN+rVV10", "starting_structure": "a calculated one from the Alexandria database"}, "ground_state": {"method": "r²SCAN+rVV10", "program": "dft", "energy_above_hull_meV_per_atom": 0, "magnetic_order": "ferromagnetic", "kind_of_order_is_decided_in_this_method": false}, "notes_on_the_results": {"notes": ["At Np the calculation gives a quadrupole coupling eQVzz of +21.24 mm/s, from Vzz = +10.9 at 52° to its shortest bond (to Se) and η = 0.26, with Vzz in 10²¹ V/m².", "No quadrupole coupling is given as a value, since the f shell may be partly filled, and this calculation can't be relied on for which of its orbitals are filled.", "No hyperfine field is given, since at Np it usually comes mostly from the 5f electrons' orbital moment, which needs spin–orbit coupling.", "The remaining notes are on the crystal's structure and ground state.", "The magnetic order is undecided, since the states that were compared may fill their orbitals differently.", "The ground state's bands, in r²SCAN+rVV10, touch or overlap only slightly, and that functional can close a real gap.", "Spin–orbit coupling takes the ground state's density of states at the Fermi level from 0.09 to 0.00 per eV per atom."]}, "run_times": {"this_property": ["r²SCAN+rVV10 single point with electric field gradients (12 atoms, 480 k-points, spin-polarised, 800 eV cutoff): 17 min on 32 vCPUs (Intel Xeon).", "r²SCAN+rVV10 single point with electric field gradients (12 atoms, 245 k-points, spin-polarised, 800 eV cutoff): 17 min on 16 vCPUs (Intel Xeon).", "Together these used 14 vCPU-hours."]}}